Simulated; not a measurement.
{"formula": "CoSc7Br12", "space_group": "R-3", "property": "relaxed structure and formation energy", "method": {"name": "r²SCAN+rVV10", "program": "dft", "known_error": "On compounds with a large volume per atom in our tests, it missed measured formation enthalpies by 0.06 eV per atom and volumes by 1.7% on average. Its competing phases and elements may have used any of our builds. Put on one zero, their energies agreed within 0.13 meV per atom in nine of ten, but about one magnetic run in fifty ended in another state."}, "notes": ["A learned potential took the relaxation's first steps, and DFT finished it. No distortion of lower symmetry was looked for, except any that an order of spins or orbitals brings, so the crystal may be unstable against one.", "The hull is built from a list of measured and predicted phases of these elements, in the same method. Most of those were relaxed by a learned potential and then loosely by DFT, which in a few left the potential's cell as it was.", "In our tests the cohesive energies of 22 transition metals missed by 0.4 eV per atom on average, and a compound carries its elements' errors in proportion.", "A label such as Sc1 counts that element's sites, in the structure's order.", "Our list of phases has no other structure of this formula, so none was compared."], "caution": "Some of these results are doubtful; see the notes after them.", "values": {"formation_energy_eV_per_atom": -1.686, "energy_above_hull_meV_per_atom": 0, "cohesive_energy_eV_per_atom": 4.3, "band_gap_eV": 0.22, "gap_is_direct": false, "least_direct_gap_eV": 0.26, "density_g_per_cm3": 4.23, "volume_Å3_per_atom": 26.13, "magnetic_order": "none", "dimensions_of_bonding": 3, "is_polar": false, "nearest_neighbours_Å": {"Co–Sc": 2.39, "Sc–Br": 2.66}, "neighbours": {"Co": "6 Sc at 2.39 Å [octahedron]", "Sc1": "6 Br at 2.66 Å [ScBr₆ octahedron]", "Sc2": "1 Co at 2.39 Å, 5 Br at 2.71 to 2.95 Å and 4 Sc (2 at 3.34 and 2 at 3.43 Å)", "Br1": "3 Sc (1 at 2.71, 1 at 2.77 and 1 at 2.95 Å)", "Br2": "3 Sc (1 at 2.66, 1 at 2.80 and 1 at 2.82 Å)"}, "lowest_mixture_of_other_formulas": [{"formula": "CoSc6Br10", "space_group": "P-1", "share_of_atoms": 0.85, "formation_energy_eV_per_atom": -1.655, "structure_is_by_analogy": true}, {"formula": "ScBr2", "space_group": "R3m", "share_of_atoms": 0.15, "formation_energy_eV_per_atom": -1.782, "structure_is_from": "Alexandria"}], "energy_above_that_mixture_meV_per_atom": -12}, "structure": {"cell": {"a": 13.754, "c": 9.57}, "sites": [["Co", "3a", 0, 0, 0], ["Sc", "3b", 0, 0, 0.5], ["Sc", "18f", 0.0444, 0.1609, 0.8593], ["Br", "18f", 0.0198, 0.5874, 0.6587], ["Br", "18f", 0.0501, 0.1761, 0.3383]], "relaxed_in": "r²SCAN+rVV10", "before_relaxation": {"source": "a calculated one from the Materials Project", "space_group": "R-3", "cell": {"a": 13.908, "c": 9.674}, "sites": [["Co", "3a", 0, 0, 0], ["Sc", "3b", 0, 0, 0.5], ["Sc", "18f", 0.0438, 0.1599, 0.8608], ["Br", "18f", 0.0211, 0.5867, 0.6579], ["Br", "18f", 0.0493, 0.1734, 0.3373]]}}, "notes_on_the_results": {"notes": ["With a gap as narrow as this crystal's, r²SCAN+rVV10 can put the wrong valley lowest, as it does in Ge.", "Through its 6 Br, Sc1 shares edges with 6 Sc. Through its 5 Br, Sc2 shares edges with 2 Sc, and corners with 6 Sc (Sc–Br–Sc 75 to 172°). That count leaves out Co.", "The formation energy is relative to ferromagnetic fcc Co (lower in r²SCAN+rVV10 than its usual form), hcp Sc (ferromagnetic in r²SCAN+rVV10, unlike the real metal; the moments lower that metal by about 40 meV per Sc atom) and solid Br₂.", "The relaxed crystal is itself among the listed phases, one from the Materials Project, and the Materials Project or the COD lists a sample in its space group.", "No lower state came from starting with parallel or opposed spins.", "The band gap is indirect, from a point near k = (0.33, 0, 0.1) to the zone-boundary point k = (0.5, 0, 0.5). At their nearest, the two edges' k-points lie 0.28 Å⁻¹ apart. The least direct gap lies at the zone-boundary point k = (0.5, 0, 0.5). Here k is in the reciprocal axes of the conventional cell.", "In r²SCAN+rVV10, a gap as narrow as this crystal's is often half the real one, or less."]}, "run_times": {"relaxation_and_ground_state": ["r²SCAN+rVV10 single point, 15 runs: from 7 s (20 atoms, 3×3×3 k-mesh, spin-polarised, light settings) to 45 s (40 atoms, 16 k-points, spin-polarised, light settings) on 16 vCPUs (AMD EPYC), summing to 5.5 min.", "r²SCAN+rVV10 single point, 2 runs (20 atoms, light settings): 15 s (3×3×3 k-mesh) and 18 s (32 k-points) on 4 vCPUs (AMD EPYC).", "r²SCAN+rVV10 relaxation (20 atoms, 54 k-points, 6 steps): 20 s on 16 vCPUs (AMD EPYC).", "r²SCAN+rVV10 single point with band energies, 2 runs (20 atoms, 54 k-points): 16 s (bands at 53 k-points) and 19 s (bands at 67 k-points) on 16 vCPUs (AMD EPYC).", "Together these used 1.7 vCPU-hours."]}}